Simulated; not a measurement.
{"formula": "Rb2CeCuF8", "space_group": "P-1", "property": "relaxed structure and formation energy", "method": {"name": "r²SCAN", "program": "dft", "known_error": "On oxides and halides in our tests, it missed measured formation enthalpies by 0.07 eV per atom and volumes by 1% on average. Its competing phases and elements may have used any of our builds. Put on one zero, their energies agreed within 0.13 meV per atom in nine of ten, but about one magnetic run in fifty ended in another state."}, "notes": ["The hull is built from a list of measured and predicted phases of these elements, in the same method. Most of those were relaxed by a learned potential and then loosely by DFT, which in a few left the potential's cell as it was.", "In our tests the cohesive energies of 22 transition metals missed by 0.4 eV per atom on average, and a compound carries its elements' errors in proportion.", "A label such as F1 counts that element's sites, in the structure's order.", "The formation energy is relative to bcc Rb, fcc Ce, fcc Cu and F₂ molecules.", "Our list of phases has no other structure of this formula, so none was compared.", "r²SCAN can choose the wrong magnetic order, or give one to a crystal that really has none."], "caution": "Some of these results are doubtful; see the notes after them.", "structure": {"cell": {"a": 4.046, "b": 6.977, "c": 7.759, "alpha": 78.5, "beta": 67.99, "gamma": 78.97}, "sites": [["Rb", "2i", 0.4831, 0.4443, 0.2697], ["Ce", "1a", 0, 0, 0], ["Cu", "1b", 0, 0, 0.5], ["F", "2i", -0.2235, 0.0075, 0.3159], ["F", "2i", -0.0302, 0.3116, 0.9036], ["F", "2i", 0.1242, 0.7316, 0.5017], ["F", "2i", 0.6106, 0.8707, 0.8989]], "relaxed_in": "r²SCAN", "before_relaxation": {"source": "a calculated one from the Alexandria database", "space_group": "P-1", "cell": {"a": 4.341, "b": 6.479, "c": 8.264, "alpha": 80.06, "beta": 83.15, "gamma": 86.84}, "sites": [["Rb", "2i", 0.3817, 0.4567, 0.2766], ["Ce", "1a", 0, 0, 0], ["Cu", "1b", 0, 0, 0.5], ["F", "2i", 0.0449, 0.0664, 0.2607], ["F", "2i", 0.1069, 0.3003, 0.8533], ["F", "2i", 0.1947, 0.7378, 0.4983], ["F", "2i", 0.4353, 0.8247, 0.9522]]}}, "values": {"formation_energy_eV_per_atom": -3.149, "energy_above_hull_meV_per_atom": 51, "cohesive_energy_eV_per_atom": 4.51, "band_gap_eV": 1.08, "gap_is_direct": true, "least_direct_gap_eV": 1.08, "density_g_per_cm3": 4.43, "volume_Å3_per_atom": 16.45, "magnetic_order": "ferromagnetic", "kind_of_order_is_decided_in_this_method": false, "net_moment_μB_per_formula_unit": 1.0, "dimensions_of_bonding": 3, "is_polar": false, "nearest_neighbours_Å": {"Cu–F": 1.84, "Ce–F": 2.15, "Rb–F": 2.77}, "neighbours": {"Rb": "8 F at 2.77 to 3.05 Å [1 more F at 3.67 Å]", "Ce": "8 F at 2.15 to 2.38 Å [CeF₈ cube]", "Cu": "4 F (2 at 1.84 and 2 at 1.94 Å) [CuF₄ square]", "F1": "1 Cu at 1.94 Å, 1 Ce at 2.28 Å and 1 Rb at 3.05 Å", "F2": "1 Ce at 2.15 Å and 3 Rb (1 at 2.79, 1 at 2.81 and 1 at 2.99 Å)", "F3": "1 Cu at 1.84 Å and 3 Rb (1 at 2.77 and 2 at 2.78 Å)", "F4": "2 Ce at 2.35 and 2.38 Å (118° apart) and 1 Rb at 2.92 Å"}, "shortest_distances_of_other_pairs_Å": {"Rb–Cu": 3.76, "Rb–Rb": 3.86, "Ce–Cu": 3.88, "Rb–Ce": 3.9}, "lowest_mixture_of_other_formulas": [{"formula": "RbCeF5", "space_group": "C2/c", "share_of_atoms": 0.583, "formation_energy_eV_per_atom": -3.786, "structure_is_by_analogy": true}, {"formula": "RbCuF3", "space_group": "I4/mcm", "share_of_atoms": 0.417, "formation_energy_eV_per_atom": -2.38, "structure_is_from": "the Materials Project"}], "energy_above_that_mixture_meV_per_atom": 51}, "notes_on_the_results": {"notes": ["DFT reaches this structure both by itself and after a learned potential has taken the relaxation's first steps. No distortion of lower symmetry was looked for, except any that an order of spins or orbitals brings, so the crystal may be unstable against one.", "The lowest orders that were compared lie within 1 meV per magnetic atom of each other, so in this method the crystal would order only below about 10 K, if at all, unless other pairs of spins couple more strongly.", "The crystal's relaxation moved far from the starting structure.", "Through its 8 F, Ce shares edges with 2 Ce, and corners with 2 Cu. Through its 4 F, Cu shares corners with 2 Ce. That count leaves out Rb.", "The magnetic order is undecided, since the lowest states are too close to rank with confidence.", "The band gap is direct, at the zone-boundary point k = (0.5, 0.5, 0.5). Both edges of the gap belong to the majority spin. The conduction bands are as low at the zone-boundary point k = (0.5, 0.5, 0), to within 0.01 eV. Here k is in the reciprocal axes of the conventional cell.", "Without a U, the gap in r²SCAN of a compound with moments on an open d shell can be several times too narrow."]}, "run_times": {"relaxation_and_ground_state": ["The learned potential PET-MAD, first guess at the structure, which DFT may not use (12 atoms): 25 s on 4 vCPUs (Intel Xeon).", "r²SCAN single point, 4 runs (12 atoms): from 12 s (32 k-points, light settings) to 39 s (48 k-points, spin-polarised) on 4 vCPUs (Intel Xeon), summing to 1.8 min.", "r²SCAN single point, 15 runs (spin-polarised): from 5 s (24 atoms, 16 k-points, light settings) to 37 s (24 atoms, 108 k-points) on 16 vCPUs, summing to 4.5 min.", "r²SCAN relaxation, 4 runs (12 atoms, spin-polarised): from 14 s (32 k-points, 2 steps) to 34 s (30 k-points, 12 steps) on 16 vCPUs (Intel Xeon), summing to 96 s.", "r²SCAN single point with band energies, 2 runs (12 atoms, 216 k-points, spin-polarised): 31 s (bands at 178 k-points) and 34 s (bands at 45 k-points) on 16 vCPUs (Intel Xeon).", "Together these used 2.1 vCPU-hours."]}}